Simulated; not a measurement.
{"formula": "NiAsP", "space_group": "P2_1/c", "property": "orbital make-up of the electronic states", "method": {"name": "r²SCAN, with Löwdin's projections of the states", "program": "our DFT code", "known_error": "In our tests on 61 crystals, our DFT code and VASP agreed within 0.05 eV on a centre and 1 point on a share nine times in ten, but another choice of orbitals often changes a share by 10 to 60% of itself, and typically moves a centre by 0.1 eV, or by 0.3 for an early metal's d and 0.7 for a metal's p."}, "notes": ["Our DFT code projects the states on free atoms' orbitals, made orthogonal by Löwdin's method, and our own script averages over energy, so counts and shares are approximate.", "A shell's centre is the mean energy of the middle 80% of its filled states, over all its element's atoms, and its marks are the means around their 10% and 90% points. Its count includes its share of the bonds, so a formally empty shell has one too.", "Energies are from the Fermi level, and states are counted down to −12 eV, or −17 for As 4s, As 4p and P 3p. A shell may have gaps between its marks, so its centre is a mean and needn't be a level. Weight in a distant band can pull a mark far out, and the centre too.", "Densities of states are of both spins, and are converged to about 5%, except beside narrow peaks and in dips. Those at the Fermi level are averaged over about 0.1 eV, so beside a steep edge they take in its tail.", "The rest of the states lies in shells that aren't named, such as most elements' outer s, or in no orbital, as between the atoms. Most metals' empty p shells aren't projected on, so their neighbours' counts and shares take in part of that weight."], "values": {"filled_shells": {"Ni 3d": {"electrons_per_atom": 8.7, "centre_eV": -3.19, "lower_mark_eV": -4.9, "upper_mark_eV": -2.1}, "As 4s": {"electrons_per_atom": 1.7, "centre_eV": -11.35, "lower_mark_eV": -13.9, "upper_mark_eV": -5.7}, "As 4p": {"electrons_per_atom": 3.4, "centre_eV": -4.0, "lower_mark_eV": -8.6, "upper_mark_eV": -1.2}, "P 3p": {"electrons_per_atom": 3.5, "centre_eV": -4.19, "lower_mark_eV": -8.4, "upper_mark_eV": -1.3}}, "states_at_the_fermi_level_per_eV_per_atom": 0.29, "mean_states_per_eV_per_atom_in_ranges_from_the_fermi_level": {"−1.5 to 0 eV": 0.29, "−0.3 to 0 eV": 0.21, "0 to 0.3 eV": 0.33, "0 to 1.5 eV": 0.4}, "shares_at_the_fermi_level_percent": {"Ni 3d": 36, "As 4p": 25, "P 3p": 23, "As 4s": 5, "the rest": 10}, "states_at_the_fermi_level_per_eV_per_atom_of_its_element": {"Ni 3d": 0.31, "As 4s": 0.042, "As 4p": 0.22, "P 3p": 0.2}}, "structure": {"cell": {"a": 5.754, "b": 5.609, "c": 5.748, "beta": 104.4}, "sites": [["Ni", "4e", 0.2372, 0.01, 0.2452], ["As", "4e", 0.3482, 0.6247, 0.1518], ["P", "4e", 0.1443, 0.1264, 0.8555]], "relaxed_in": "r²SCAN", "starting_structure": "a calculated one from the Alexandria database"}, "ground_state": {"method": "r²SCAN", "program": "our DFT code", "energy_above_hull_meV_per_atom": 17, "magnetic_order": "none"}, "notes_on_the_results": {"notes": ["Within 1.5 eV of the Fermi level the density of states, per eV and atom and averaged over about 0.1 eV, is highest (0.56) at the lower end of that range. Within 1.5 eV of the Fermi level it is lowest (0.18) at −0.25 eV."]}, "run_times": {"this_property": ["Our DFT code, r²SCAN single point with density of states (12 atoms, 7×7×7 k-mesh, 12×12×12 k-mesh for the density of states): 51 s on 16 vCPUs (AMD EPYC)."]}}